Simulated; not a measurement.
{"material": "amorphous Ta₄₇Ti₃₅La₁₈ oxide", "family": "optical oxide films and glasses", "design": {"base": "Ta", "second": "Ti", "second_percent": 35, "third": "La", "third_percent": 18, "fourth": null, "fourth_percent": 0}, "nominal_atomic_percent": {"La": 5.72, "O": 68.2, "Ta": 14.94, "Ti": 11.13}, "method": "One cell of this glass, which learned potentials quenched from the melt and DFT then relaxed. One cell's values scatter about the glass's. Springs kept the hot anions from pairing. So fast a quench leaves more disorder than a real glass has, and the composition may really crystallise or unmix. VASP then calculated the cells in r²SCAN+rVV10 at one k-point, without spin. A cell counts as relaxed if no force is over 0.15 eV/Å. A learned potential proposes how the ions follow a strain or a field, and directions in which it slides are pinned. That can leave one cell's modulus a fifth too high. The moduli are Voigt's averages, an upper bound. Neighbours are counted within 1.32 times the cation's usual distance to its three nearest anions, and their means are over the cations. The mean bond length averages each kind of bond's median. The formation energy is from the elements' crystals and molecules, whose runs had their own cutoff and k-meshes, with no correction. The electrons' responses are plain r²SCAN's. The spectrum is of independent electrons on a finer mesh, with the empty bands raised by HSE06's shift. Tauc's line is fitted where α is 30,000 to 200,000 per cm, and no gap is given where it ends well below the cells' lowest transitions. The index is at 633 nm, from ε∞ in a finite field, with that spectrum's dispersion.", "check_against_measurements": {"summary": "Against measurements on dense films and bulk glasses of oxides and oxynitrides, this method's mean error, and its root-mean-square error in a change, were: density 1% low and 5% (45 cases); Young's modulus 18% low and 21% (29 cases); index 1% high and 3% (34 cases); dielectric constant κ 3% low and 37% (76 cases); Tauc gap 13% low and 23% (31 cases, and 1 with no value). Over amorphous materials of all sorts, they were 1% high and 2% for 50 bond lengths, and 1% high and 13% for 53 coordination numbers. No formation energy or thermal conductivity was compared.", "properties": {"density": {"bar": "met", "least_change_taken_as_resolved": "12%"}, "Young's modulus": {"bar": "missed, with an error in a change of 21% (23% among films), against a bar of 11% and 64% for predicting no change", "least_change_taken_as_resolved": "26%"}, "refractive index": {"bar": "missed, with an error in a change of 4.1% among films, against a bar of 3.5% and 19% for predicting no change", "least_change_taken_as_resolved": "7%"}, "dielectric constant κ": {"bar": "missed, with an error in a change of 37% (45% among films), against a bar of 15% and 90% for predicting no change", "least_change_taken_as_resolved": "57%"}, "Tauc gap": {"bar": "missed, with an error in a change of 23%, against a bar of 9% and 39% for predicting no change", "least_change_taken_as_resolved": "26%"}, "mean bond length": {"bar": "missed, with an error in a change of 2.7% among films, against a bar of 2% and 22% for predicting no change", "least_change_taken_as_resolved": "4%"}, "mean coordination number": {"bar": "missed, with an error in a change of 13% (15% among films), against a bar of 10% and 69% for predicting no change", "least_change_taken_as_resolved": "17%"}}}, "atoms_in_the_cell": {"La": 5, "O": 67, "Ta": 15, "Ti": 11}, "density_g_per_cm3": 6.472, "youngs_modulus_gpa": 93.914, "mean_coordination": 5.903, "mean_bond_length_angstrom": 2.068, "formation_energy_ev_per_atom": -3.259, "bulk_modulus_gpa": 84.507, "shear_modulus_gpa": 35.715, "failures": [], "structure_from_the_learned_potential": {"cubic_cell_side_angstrom": 10.922, "positions_angstrom": {"La": [[7.812, 1.573, 5.358], [1.485, 10.221, 10.505], [10.562, 7.205, 8.838], [3.672, 0.725, 5.672], [1.582, 6.6, 1.745]], "O": [[2.477, 5.458, 7.943], [2.069, 0.646, 8.836], [9.858, 6.91, 2.649], [10.283, 1.91, 2.902], [10.821, 5.639, 6.935], [6.803, 8.08, 7.432], [1.347, 1.059, 6.278], [8.311, 3.249, 7.292], [0.892, 5.652, 10.299], [1.112, 3.52, 6.278], [8.386, 5.873, 7.814], [9.488, 5.794, 10.901], [9.99, 10.579, 1.219], [8.418, 1.197, 10.527], [5.954, 5.813, 6.248], [5.376, 7.199, 1.193], [3.832, 3.558, 9.8], [4.856, 9.461, 2.84], [8.401, 8.279, 0.902], [10.464, 1.507, 8.31], [9.119, 7.694, 5.553], [1.267, 6.225, 4.588], [8.236, 3.181, 1.469], [0.197, 8.162, 0.341], [10.796, 2.155, 0.452], [3.29, 2.476, 7.483], [9.365, 9.162, 8.53], [3.818, 1.095, 0.085], [3.774, 0.688, 3.057], [4.709, 7.04, 8.809], [1.641, 0.421, 1.815], [9.187, 3.651, 9.676], [2.726, 8.949, 1.06], [5.887, 0.535, 4.577], [10.054, 0.499, 5.063], [7.762, 0.763, 7.73], [0.448, 4.273, 1.65], [5.568, 1.55, 9.054], [5.538, 4.461, 0.707], [9.785, 3.217, 5.28], [0.866, 8.784, 2.935], [8.086, 10.041, 5.944], [6.915, 6.48, 10.065], [3.466, 4.524, 5.379], [0.388, 8.866, 5.809], [1.651, 2.361, 3.896], [3.885, 9.571, 9.661], [5.793, 4.577, 8.552], [6.611, 9.936, 9.291], [7.696, 0.769, 2.675], [2.75, 3.207, 1.469], [1.105, 3.414, 9.433], [1.704, 8.413, 8.749], [5.567, 2.244, 1.873], [3.195, 7.693, 3.321], [7.534, 5.673, 2.227], [5.957, 10.629, 0.856], [9.027, 9.151, 3.501], [2.564, 9.823, 4.63], [4.052, 9.752, 7.038], [5.54, 2.95, 6.297], [6.6, 3.51, 3.965], [5.034, 5.62, 3.507], [2.739, 7.417, 6.379], [8.337, 5.374, 4.933], [3.256, 5.936, 10.903], [6.673, 7.728, 3.856]], "Ta": [[10.66, 4.123, 10.779], [1.134, 2.262, 2.074], [5.33, 4.542, 5.08], [5.179, 10.849, 10.111], [7.762, 9.662, 7.819], [9.236, 4.706, 6.424], [9.026, 1.364, 1.475], [8.443, 7.075, 3.97], [3.453, 8.35, 8.049], [2.851, 9.831, 2.697], [10.073, 8.79, 1.806], [1.839, 5.214, 6.11], [5.654, 0.39, 2.701], [6.534, 6.285, 8.084], [8.801, 1.973, 8.823]], "Ti": [[4.907, 2.968, 8.153], [4.223, 2.776, 0.59], [2.434, 4.775, 9.569], [5.063, 6.064, 10.778], [0.283, 1.997, 5.079], [9.692, 9.573, 5.163], [8.039, 6.553, 0.671], [1.467, 1.965, 7.944], [5.062, 7.451, 2.989], [1.754, 8.121, 4.942], [6.763, 3.928, 2.145]]}}, "structure_relaxed_by_dft": {"cubic_cell_side_angstrom": 10.871, "positions_angstrom": {"La": [[7.772, 1.548, 5.319], [1.472, 10.15, 10.483], [10.51, 7.155, 8.789], [3.634, 0.837, 5.584], [1.568, 6.515, 1.822]], "O": [[2.425, 5.429, 7.935], [1.939, 0.621, 8.801], [9.92, 6.866, 2.682], [10.299, 1.889, 2.937], [10.766, 5.581, 6.904], [6.638, 8.071, 7.273], [1.321, 1.027, 6.253], [8.127, 3.264, 7.256], [0.835, 5.62, 10.316], [1.125, 3.474, 6.245], [8.324, 5.904, 7.759], [9.362, 5.763, 0.063], [9.987, 10.53, 1.212], [8.369, 1.209, 10.501], [5.921, 5.756, 6.166], [5.452, 7.129, 1.16], [3.827, 3.595, 9.78], [4.872, 9.401, 2.811], [8.333, 8.237, 0.987], [10.318, 1.591, 8.193], [9.088, 7.627, 5.536], [1.28, 6.197, 4.555], [8.331, 3.225, 1.451], [0.18, 8.106, 0.326], [10.769, 2.144, 0.486], [3.259, 2.433, 7.529], [9.268, 9.067, 8.43], [3.79, 1.1, 0.077], [3.809, 0.711, 2.987], [4.648, 7.037, 8.758], [1.668, 0.41, 1.818], [9.143, 3.663, 9.593], [2.758, 8.873, 1.064], [5.851, 0.502, 4.567], [10.005, 0.46, 5.046], [7.679, 0.732, 7.661], [0.474, 4.231, 1.717], [5.638, 1.629, 9.114], [5.603, 4.453, 0.677], [9.727, 3.172, 5.311], [0.894, 8.775, 2.926], [8.015, 9.977, 5.847], [6.859, 6.504, 9.946], [3.431, 4.474, 5.325], [0.421, 8.812, 5.799], [1.725, 2.3, 3.917], [3.841, 9.558, 9.623], [5.705, 4.6, 8.49], [6.527, 9.859, 9.188], [7.702, 0.785, 2.69], [2.824, 3.215, 1.518], [1.059, 3.4, 9.429], [1.663, 8.401, 8.678], [5.629, 2.226, 1.819], [3.214, 7.632, 3.331], [7.546, 5.663, 2.265], [5.987, 10.557, 0.833], [8.984, 9.084, 3.488], [2.607, 9.782, 4.601], [3.998, 9.802, 6.998], [5.468, 2.887, 6.25], [6.594, 3.448, 3.925], [5.019, 5.545, 3.423], [2.764, 7.374, 6.353], [8.293, 5.324, 4.89], [3.223, 5.911, 0.037], [6.647, 7.679, 3.853]], "Ta": [[10.535, 4.12, 10.803], [1.191, 2.275, 2.094], [5.293, 4.483, 5.005], [5.172, 10.82, 10.072], [7.678, 9.604, 7.711], [9.146, 4.684, 6.419], [9.037, 1.359, 1.466], [8.426, 7.014, 3.919], [3.427, 8.388, 8.009], [2.851, 9.803, 2.674], [10.056, 8.735, 1.817], [1.818, 5.185, 6.091], [5.681, 0.36, 2.682], [6.455, 6.305, 7.988], [8.654, 2.0, 8.765]], "Ti": [[4.892, 2.965, 8.115], [4.264, 2.765, 0.586], [2.378, 4.734, 9.561], [5.015, 6.025, 10.683], [0.263, 1.966, 5.036], [9.661, 9.487, 5.154], [7.878, 6.558, 0.657], [1.392, 1.951, 7.905], [5.065, 7.408, 2.962], [1.795, 8.086, 4.932], [6.798, 3.908, 2.125]]}}, "run_times": ["melt and quench on the learned potential PET-MAD-S 1.6 (with VASP's single points, to correct its pressure), 6 runs (97 to 104 atoms): 7,030 to 12,068 s each on 4 vCPUs (AMD EPYC, Intel Xeon).", "r²SCAN+rVV10 relaxation in VASP, 6 runs (97 to 104 atoms): 519 to 5,368 s each on 16 vCPUs (AMD EPYC, Intel Xeon).", "r²SCAN response to a field in VASP, 4 runs (97 to 104 atoms): 2,402 to 3,969 s each on 16 vCPUs (AMD EPYC).", "r²SCAN+rVV10 force constants in VASP, 4 runs (97 to 104 atoms): 680 to 1,112 s each on 16 vCPUs (AMD EPYC, Intel Xeon).", "r²SCAN+rVV10 elastic constants in VASP, 6 runs (97 to 104 atoms): 1,180 to 3,458 s each on 16 vCPUs (AMD EPYC).", "HSE06 levels in VASP, 4 runs (97 to 104 atoms): 374 to 431 s each on 16 vCPUs (AMD EPYC).", "r²SCAN optical spectrum in VASP, 4 runs (97 to 104 atoms): 831 to 1,549 s each on 16 vCPUs (AMD EPYC, Intel Xeon)."]}